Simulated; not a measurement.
{"formula": "MgV2O6", "space_group": "Pbcn", "property": "point defect", "of": {"defect": "V on Mg's site"}, "method": {"name": "HSE06 supercell at one k-point, with the atoms held where r²SCAN left them after a search in PBEsol, and corrected for its size", "program": "VASP 6.6.1, with our DFT code for the band gap and the permittivities, and pydefect 0.10.1 for the correction", "known_error": "This sort of defect wasn't checked systematically, but donors' levels deeper than 0.1 eV were 0.3 eV from measured ones on average, and anion vacancies' 0.5 eV."}, "notes": ["Charges from +3 to −3 were calculated, in a supercell of 144 atoms whose images lie 11.1 Å apart. There, at one mean-value k-point, away from Γ, VASP relaxed 34 defect structures with PBEsol, and then, with r²SCAN, the best at each charge that the defect held. A relaxation stops, often at its first step in the second functional, once it is predicted to gain under 4 meV more in the first or 8 meV in the second, and that gain is counted. One that runs out of steps may have up to 50 meV left. The size correction (after Kumagai and Oba) uses a static permittivity of 17 to 29 by axis.", "VASP then ran HSE06 on six of the defect's structures and on the perfect cell, with the atoms held. Those are the states that were stable in r²SCAN or might become so, and the hybrid hasn't tested any other charge. The valence-band top is the perfect cell's highest level, moved by r²SCAN's step from its k-point to the true top, and the gap of 3.6 eV is HSE06's by our DFT code.", "Only the nearest neighbours are listed, so longer bonds may be left out.", "The remaining notes are on the crystal's structure and ground state.", "A real form can lie above another if it is made at high pressure or temperature. DFT can also misrank two forms, as r²SCAN puts rutile above anatase, and hcp Co above bcc.", "In our tests on thirteen oxides of pentavalent V, the gap in r²SCAN was from 13% narrower than the measured one to 30% wider, and more often wider."], "caution": "Some of these results are doubtful; see the notes after them.", "values": {"host_band_gap_eV": 3.56, "stable_charges": [3, 2, 1, -1, -2], "transition_levels": [{"charges": "+3/+2", "above_valence_band_eV": 1.54, "below_conduction_band_eV": 2.02}, {"charges": "+2/+1", "above_valence_band_eV": 2.17, "below_conduction_band_eV": 1.39}, {"charges": "+1/-1", "above_valence_band_eV": 2.34, "below_conduction_band_eV": 1.22}, {"charges": "-1/-2", "above_valence_band_eV": 3.34, "below_conduction_band_eV": 0.22}]}, "structure": {"cell": {"a": 13.548, "b": 5.57, "c": 4.8}, "sites": [["Mg", "4c", 0, 0.1825, 0.25], ["V", "8d", 0.1624, 0.3154, 0.7452], ["O", "8d", 0.0837, 0.1219, 0.6022], ["O", "8d", 0.0986, 0.401, 0.0476], ["O", "8d", 0.2464, 0.3617, 0.4021]], "relaxed_in": "r²SCAN", "starting_structure": "a calculated one from the Materials Project"}, "ground_state": {"method": "r²SCAN", "program": "our DFT code", "energy_above_hull_meV_per_atom": 21, "magnetic_order": "none"}, "notes_on_the_results": {"notes": ["As the Fermi level rises through the gap, the defect's charge goes from +3 to +2, then +1, then −1, then −2. (+3/+2) lies 1.54 eV above the valence-band top and 2.02 eV below the conduction-band bottom. (+2/+1) lies 2.17 eV above the valence-band top and 1.39 eV below the conduction-band bottom. (+1/−1) lies 2.34 eV above the valence-band top and 1.22 eV below the conduction-band bottom. It takes more than one electron at once (negative U), and there the charge 0 lies 0.29 eV higher. (−1/−2) lies 3.34 eV above the valence-band top and 0.22 eV below the conduction-band bottom.", "Counting from the valence-band top, the study from r²SCAN's energies, in the same gap, has (+3/+2) at 1.94 eV; (+2/+1) at 2.21 eV; (+1/0) at 2.55 eV; (0/−1) at 2.81 eV; (−1/−2) at 3.06 eV.", "At a charge of +3, it has 6 O at 1.73 to 2.12 Å, where Mg had 6 O at 2.05 to 2.16 Å. At a charge of +2, with one unpaired electron and 78% of the atoms' spin on one V, it has 6 O at 1.74 to 2.13 Å, where Mg had 6 O at 2.05 to 2.16 Å. At a charge of +1, with two unpaired electrons and 66% of the atoms' spin on one V, it has 6 O at 1.89 to 2.07 Å, where Mg had 6 O at 2.05 to 2.16 Å. At a charge of −1, with four unpaired electrons and 75% of the atoms' spin on three V, it has 6 O at 1.89 to 2.08 Å, where Mg had 6 O at 2.05 to 2.16 Å. At a charge of −2, with five unpaired electrons and 73% of the atoms' spin on four V, it has 6 O at 1.94 to 2.05 Å, where Mg had 6 O at 2.05 to 2.16 Å.", "At a charge of 0, HSE06 leaves a force of 2.3 eV/Å, net of any in the perfect cell, on an atom of a localised state that misses being stable by 0.29 eV, so that state might gain up to some tenths of an eV by relaxing.", "Where V has a partly filled d or f shell, its levels are less sure, since its structures and spins are r²SCAN's, and a hybrid too can misplace such a shell. That near the conduction-band bottom, and at so high a charge, (−1/−2) may not lie in the gap at all, given the error of the correction for the cell's size.", "In the study in r²SCAN, the last electron at a charge of −2 is bound hardly more deeply, if at all, than one that traps itself in the perfect crystal, which gains 0.48 eV with its self-interaction avoided. So it may belong or pass to the host, and that charge may not be stable. In such a compound of V, HSE06's gap may be too wide as well as too narrow, and the levels' depths err with it.", "The remaining notes are on the crystal's structure and ground state.", "The crystal lies 21 meV per atom above another structure of this formula, one built by analogy with a form of NiV₂O₆, in space group C2/c.", "Another structure of this formula, a measured one (COD 1522587) in space group C2/m, lies 8 meV per atom below the crystal."]}, "run_times": {"this_property": ["Our DFT code, r²SCAN single point (36 atoms, 24 k-points): 20 s on 4 vCPUs (AMD EPYC).", "Our DFT code, HSE06 single point with band energies (36 atoms, 24 k-points, bands at 2 k-points): 2.7 min on 16 vCPUs (AMD EPYC).", "Our DFT code, r²SCAN single point with band energies (36 atoms, 64 k-points, bands at 4 k-points): 12 s on 16 vCPUs (AMD EPYC).", "Our DFT code, r²SCAN DFPT Γ-point phonons, permittivity and Born charges with their ground state (36 atoms, 40 k-points, further k-points of its own for the field's response): 2.1 min on 16 vCPUs (AMD EPYC).", "pydefect, finite-size charge corrections, 42 runs: 2 to 5 s each on 4 vCPUs, summing to 2.0 min.", "Its runs, timed or not, include those on the perfect crystal, and the semilocal search for the defect's structures."]}}